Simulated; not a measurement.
{"formula": "WMo3Te4Se4", "space_group": "P3m1", "property": "band gap", "method": {"name": "HSE06, without phonons or spin–orbit coupling, but for the values that name the coupling", "program": "dft"}, "notes": ["The change that spin–orbit coupling makes to the gap is from HSE06 made self-consistent with it.", "In our tests on 16 gaps under 4 eV, HSE06 with the coupling was 0.2 eV narrower than measured on average, and it can be 1 eV narrower in an ionic crystal."], "structure": {"cell": {"a": 3.415, "c": 27.369}, "sites": [["W", "1a", 0, 0, 0], ["Mo", "1a", 0, 0, 0.4856], ["Mo", "1b", "1/3", "2/3", 0.2362], ["Mo", "1b", "1/3", "2/3", 0.7497], ["Te", "1a", 0, 0, 0.6823], ["Te", "1a", 0, 0, 0.817], ["Te", "1b", "1/3", "2/3", 0.4182], ["Te", "1b", "1/3", "2/3", 0.5529], ["Se", "1a", 0, 0, 0.1769], ["Se", "1a", 0, 0, 0.2955], ["Se", "1b", "1/3", "2/3", 0.0594], ["Se", "1b", "1/3", "2/3", 0.9406]], "relaxed_in": "r²SCAN+rVV10", "starting_structure": "a calculated one from the Alexandria database"}, "values": {"band_gap_eV": 0.76, "gap_type": "direct", "valence_top_at": "K", "conduction_bottom_at": "K", "least_direct_gap_eV": 0.76, "band_gap_with_spin_orbit_eV": 0.62, "least_direct_gap_with_spin_orbit_eV": 0.62}, "ground_state": {"method": "r²SCAN+rVV10", "program": "dft", "energy_above_hull_meV_per_atom": 33, "band_gap_eV": 0.51, "band_gap_with_spin_orbit_eV": 0.43, "magnetic_order": "none"}, "notes_on_the_results": {"notes": ["The coupling changes the ground state's gap, and its direct gaps on average, by so little that the bands are taken not to be inverted by it."], "on_the_method": {"known_error": "In our tests on 27 semiconductors to which it gave under 1 eV, HSE06 missed the measured gap by 0.2 eV on average."}}, "run_times": {"this_property": ["HSE06 single point with band energies, 2 runs (12 atoms): 64 s (49 k-points, bands at 6 k-points) and 88 s (64 k-points, bands at 5 k-points) on 16 vCPUs (AMD EPYC).", "HSE06 single point, 2 runs (12 atoms): 64 s (49 k-points) and 73 s (64 k-points) on 16 vCPUs (AMD EPYC).", "HSE06+SOC single point with band energies (12 atoms, 49 k-points, bands at 1 k-point): 4.7 min on 32 vCPUs (AMD EPYC).", "Together these used 3.8 vCPU-hours."]}}